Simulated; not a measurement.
{"formula": "Te2Se", "space_group": "R3m", "property": "phonon spectrum", "method": {"name": "harmonic phonons by finite displacements in r²SCAN+rVV10", "program": "The DFT code for the forces and phonopy 4.13 for the interpolation, with our own scripts for the force constants and sums", "known_error": "In our tests of r²SCAN on insulators without moments, the highest optical frequency at Γ, without any longitudinal shift, was typically 1.3% from the measured one (91 crystals) and the entropy at 298 K 1.2% (62), with nine in ten within about 6 and 4%, but one soft polar mode was 30% too low."}, "notes": ["The force constants are from frozen waves at 4 distinct wavevectors, on a superlattice that is at least 8 Å across.", "The LO–TO splitting is from Born charges and ε∞ found by perturbation theory with r²SCAN.", "The optical frequencies at Γ are without the shift of the longitudinal modes.", "The sums over the modes are given whether or not the crystal survives to each temperature, and leave out anharmonicity and thermal expansion.", "An instability between the calculated wavevectors could be missed, as could a weak one to a uniform strain.", "The Debye temperature is that of a Debye spectrum with the same mean frequency, and can lie far from the usual one, which rests on the sound waves.", "The dispersion's lines are in the reciprocal axes of the conventional cell, and run from Γ up to the wave that doubles the primitive cell. A point with * is interpolated, which is least sure for the lowest branches, and can make a real mode imaginary. At ζ = 0 the longitudinal modes have their shift for that direction. On a superlattice under 10 Å across, a low mode with * can be off by half or more, as one was in our test of HfVGe.", "Wavevectors q are in the reciprocal axes of the conventional cell.", "The values leave out spin–orbit coupling.", "The remaining notes are on the crystal's structure and ground state.", "Without spin–orbit coupling, a narrow gap in r²SCAN+rVV10 of a compound of Sb, Te, Hg or Tl can be too wide as well as too narrow.", "With spin–orbit coupling a gap in r²SCAN+rVV10 is usually too narrow, so it needn't be nearer the real one than the gap without."], "caution": "Some of these results are doubtful; see the notes after them.", "structure": {"cell": {"a": 4.064, "c": 19.471}, "sites": [["Te", "3a", 0, 0, 0], ["Te", "3a", 0, 0, 0.237], ["Se", "3a", 0, 0, 0.4878]], "relaxed_in": "r²SCAN+rVV10", "starting_structure": "a calculated one from the Open Quantum Materials Database"}, "values": {"has_imaginary_modes": false, "highest_frequency_cm-1": 205, "optical_frequencies_at_gamma_cm-1": [77, 77, 114, 114, 135, 203], "highest_longitudinal_frequency_at_gamma_cm-1": 205, "frequencies_at_zone_boundary_cm-1": {"q = (0, 0, 3/2)": [18, 18, 41, 66, 66, 114, 114, 136, 205], "q = (1/2, 0, 1/2)": [42, 52, 60, 82, 91, 110, 116, 125, 175], "q = (0, 1/2, 1)": [50, 61, 65, 75, 88, 107, 114, 126, 185]}, "dispersion_cm-1": {"(ζ, 0, 0)": {"ζ = 0": [0, 0, 0, 77, 114, 114, 135, 167, 203], "ζ = 3/8*": [42, 51, 65, 83, 91, 105, 118, 139, 178], "ζ = 3/4*": [36, 51, 68, 75, 100, 109, 123, 155, 179], "ζ = 9/8*": [32, 32, 45, 71, 110, 112, 126, 138, 197], "ζ = 3/2": [50, 61, 65, 75, 88, 107, 114, 126, 185]}, "(ζ, ζ, 0)": {"ζ = 0": [0, 0, 0, 77, 114, 114, 135, 167, 203], "ζ = 1/6*": [27, 56, 73, 81, 96, 101, 120, 165, 169], "ζ = 1/4*": [50, 58, 80, 89, 93, 94, 109, 144, 159], "ζ = 1/3*": [56, 59, 89, 89, 90, 97, 103, 144, 147], "ζ = 1/2": [50, 61, 65, 75, 88, 107, 114, 126, 185]}, "(0, 0, ζ)": {"ζ = 0": [0, 0, 0, 77, 77, 114, 114, 137, 205], "ζ = 3/8*": [6, 6, 16, 75, 75, 114, 114, 136, 205], "ζ = 3/4*": [12, 12, 29, 71, 71, 114, 114, 136, 205], "ζ = 9/8*": [16, 16, 38, 68, 68, 114, 114, 136, 205], "ζ = 3/2": [18, 18, 41, 66, 66, 114, 114, 136, 205]}}, "density_of_states": {"bin_width_cm-1": 20, "percent_of_modes": [1, 5, 17, 14, 19, 18, 8, 6, 8, 3, 0]}, "mean_frequency_cm-1": 98, "mean_frequency_by_element_cm-1": {"Te": 95, "Se": 102}, "debye_temperature_of_the_mean_frequency_K": 187, "widest_gap_cm-1": 0, "zero_point_energy_meV_per_atom": 18.1, "vibrational_free_energy_meV_per_atom": {"50 K": 17, "100 K": 8, "200 K": -23, "298 K": -65, "600 K": -241, "1000 K": -535}, "vibrational_entropy_J_per_K_mol_atoms": {"50 K": 9.0, "100 K": 21.3, "200 K": 37.0, "298 K": 46.6, "600 K": 63.9, "1000 K": 76.6}, "isochoric_heat_capacity_J_per_K_mol_atoms": {"50 K": 13.9, "100 K": 20.9, "200 K": 23.8, "298 K": 24.4, "600 K": 24.8, "1000 K": 24.9}, "isochoric_specific_heat_at_298_K_J_per_g_K": 0.219, "mean_on_site_force_constant_N_per_m": {"Te": 83, "Se": 54}, "rms_displacement_along_one_axis_at_298_K_Å": {"Te": 0.128, "Se": 0.131}, "rms_displacement_along_one_axis_at_0_K_Å": {"Te": 0.043, "Se": 0.05}, "rms_displacement_by_axis_at_298_K_Å": {"Te": {"c": 0.156, "perpendicular to c": 0.111}, "Se": {"c": 0.145, "perpendicular to c": 0.124}}}, "ground_state": {"method": "r²SCAN+rVV10", "program": "dft", "energy_above_hull_meV_per_atom": 61, "magnetic_order": "none"}, "notes_on_the_results": {"notes": ["The zone's boundary is listed only where a wave doubles the cell. The softest mode there has 78% of its kinetic energy on Te and 22% on Se, and moves the atoms mostly perpendicular to c.", "The spectrum has no gap wider than 6 cm⁻¹.", "The displacements are rough, since they rest on long waves that slide layers, chains or molecules past one another.", "The remaining notes are on the crystal's structure and ground state.", "The crystal lies 61 meV per atom above another structure of this formula, one from our own calculations in space group C2, whose strongest bonds, judged by their lengths, form chains."]}, "run_times": {"this_property": ["r²SCAN+rVV10 single point, 7 runs (3 atoms, 784 k-points): 16 to 36 s each on 4 vCPUs (AMD EPYC), summing to 3.7 min.", "r²SCAN+rVV10 single point, 15 runs (6 atoms, 392 k-points): 11 to 29 s each on 16 vCPUs (AMD EPYC), summing to 4.9 min.", "r²SCAN DFPT permittivity and Born charges with their ground state (3 atoms, 256 k-points, 2,048-point k-mesh for the density and further k-points of its own for the field's response): 2.5 min on 4 vCPUs (AMD EPYC).", "phonopy, phonon spectrum and thermal properties from given force constants (3 atoms): 1 s on 4 vCPUs (Intel Xeon).", "phonopy, phonon density of states from given force constants (3 atoms): 1 s on 4 vCPUs (Intel Xeon).", "phonopy, phonon dispersion from given force constants (3 atoms): 1 s on 4 vCPUs (Intel Xeon).", "Together these used 1.7 vCPU-hours."]}}